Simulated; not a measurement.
{"material": "amorphous Mg₀.₇Ba₀.₃O₁ on GaN", "family": "amorphous insulators on GaN and silicon carbide", "design": {"channel": "GaN", "host": "Mg", "guest": "Ba", "share": 0.3, "nitrogen": 0}, "what": "one periodic stack of amorphous Mg₀.₇Ba₀.₃O₁ and GaN(0001), with two interfaces", "formula": "Ba18Ga120Mg42H18N120O69", "method": "Quenched from the melt with the learned potential PET-MAD, and partly relaxed in r²SCAN with the channel's inner planes held. The barriers use this stack's line-up, HSE06 edges for the channel, and dielectric-dependent PBE0 edges for the vibrating glass. The channel is two mirrored halves, whose backs are capped with hydrogen and face each other across a gap.", "check_against_measurements": {"summary": "Barriers for holes were compared with 18 photoemission values from three groups, mostly of simple oxides on GaN. A change of insulator within one group's values was 0.63 eV off, against 1.03 eV for predicting no change, but among the metal oxides alone it was hardly better than predicting no change. Barriers for electrons failed the same check (1.6 eV off, no better than no change), and oxynitrides, the interface's own dipole and the other properties are unchecked.", "properties": {"barrier for holes": {"bar": "missed, with an error in a change of 0.63 eV, where 0.5 was allowed and predicting no change gives 1.03", "least_change_taken_as_resolved": "0.65 eV"}}, "failed": {"barrier for electrons": "an error in a change of 1.63 eV, against a bar of 0.50 and 1.60 for predicting no change"}}, "known_limit": "Against 12 measured cases on GaN and SiC, ten of this method's conduction edges were within about 0.8 eV, as often high as low. MgO's was about 3 eV too low, and that of an oxide of Al and Ti 1.5 eV too high. So a change in the barrier for electrons between insulators was no better than predicting none.", "caveats": ["By our own rule, a cell is partly crystallised if its cations' strongest Bragg peak is over half a perfect crystal's. Glassy ones have 0.15 to 0.4 of it, and some lie between.", "The hybrid's gaps of these glasses can miss those of real films by about 2 eV either way. Silica's is 9.9 eV against a measured 8.9 (Afanas'ev and Stesmans, 2000), and MgO's barriers on GaN are 2.3 eV for holes and 0.1 for electrons, against a measured 1.2 and 2.8 (Supardan and colleagues, 2019)."], "why_null": "On GaN, this method put the conduction edge about 3 eV too low for MgO, and 1.5 eV too high for an oxide of Al and Ti, so it gives no barrier for electrons for insulators like those.", "against_photoemission": "This very pair wasn't compared. In the check's MgO on GaN, the insulator's conduction edge over the channel's valence edge is 2.91 eV below one group's measured value, and the barrier for holes is 1.12 eV above one group's measured value. This design may miss by another amount.", "quench_ps": 13.8, "partly_crystallised": false, "strongest_bragg_peak_of_the_cations": 0.161, "barriers_ev": {"electrons": null, "holes": -0.038}, "r2scan_gap_at_one_k_point_ev": 1.127, "largest_force_left_ev_angstrom": 0.124, "structure_from_learned_potential": {"lattice_angstrom": [[9.567, 5.524, 0.0], [-9.567, 5.524, 0.0], [0.0, 0.0, 50.618]], "sites_fractional": [["Ga", 0.0026, 0.5041, 0.5559], ["Ga", 0.1641, 0.8354, 0.5552], ["Ga", 0.9981, 0.002, 0.5542], ["Ga", 0.165, 0.3315, 0.5566], ["Ga", 0.3339, 0.6653, 0.5542], ["Ga", 0.3313, 0.1649, 0.5565], ["Ga", 0.4983, 0.4977, 0.5403], ["Ga", 0.6688, 0.8412, 0.5549], ["Ga", 0.4984, 0.9963, 0.5544], ["Ga", 0.6694, 0.3381, 0.555], ["Ga", 0.8338, 0.6702, 0.5554], ["Ga", 0.8368, 0.1736, 0.5562], ["N", 0.1681, 0.6696, 0.542], ["N", 0.3334, 0.0014, 0.5423], ["N", 0.1691, 0.1689, 0.5424], ["N", 0.3294, 0.4968, 0.5409], ["N", 0.4996, 0.832, 0.5413], ["N", 0.4984, 0.3294, 0.5412], ["N", 0.6665, 0.6701, 0.5408], ["N", 0.8333, 0.0057, 0.5416], ["N", 0.6662, 0.1675, 0.5425], ["N", 0.835, 0.5038, 0.5421], ["N", 0.9987, 0.835, 0.5415], ["N", 0.0031, 0.3373, 0.5424], ["Ga", 0.1659, 0.6672, 0.5035], ["Ga", 0.333, 0.9995, 0.5036], ["Ga", 0.1673, 0.1672, 0.5037], ["Ga", 0.3272, 0.4995, 0.5016], ["Ga", 0.5001, 0.8334, 0.503], ["Ga", 0.4998, 0.3269, 0.5018], ["Ga", 0.6724, 0.6727, 0.5017], ["Ga", 0.8339, 0.0018, 0.5033], ["Ga", 0.6673, 0.1661, 0.5037], ["Ga", 0.8342, 0.5007, 0.5036], ["Ga", 0.0006, 0.834, 0.5033], ["Ga", 0.9998, 0.3336, 0.5038], ["N", 0.0, 0.5, 0.4904], ["N", 0.1667, 0.8333, 0.4904], ["N", 0.0, 0.0, 0.4904], ["N", 0.1667, 0.3333, 0.4904], ["N", 0.3333, 0.6667, 0.4904], ["N", 0.3333, 0.1667, 0.4904], ["N", 0.5, 0.5, 0.4904], ["N", 0.6667, 0.8333, 0.4904], ["N", 0.5, 0.0, 0.4904], ["N", 0.6667, 0.3333, 0.4904], ["N", 0.8333, 0.6667, 0.4904], ["N", 0.8333, 0.1667, 0.4904], ["Ga", 0.0, 0.5, 0.4517], ["Ga", 0.1667, 0.8333, 0.4517], ["Ga", 0.0, 0.0, 0.4517], ["Ga", 0.1667, 0.3333, 0.4517], ["Ga", 0.3333, 0.6667, 0.4517], ["Ga", 0.3333, 0.1667, 0.4517], ["Ga", 0.5, 0.5, 0.4517], ["Ga", 0.6667, 0.8333, 0.4517], ["Ga", 0.5, 0.0, 0.4517], ["Ga", 0.6667, 0.3333, 0.4517], ["Ga", 0.8333, 0.6667, 0.4517], ["Ga", 0.8333, 0.1667, 0.4517], ["N", 0.1667, 0.6667, 0.439], ["N", 0.3333, 1.0, 0.439], ["N", 0.1667, 0.1667, 0.439], ["N", 0.3333, 0.5, 0.439], ["N", 0.5, 0.8333, 0.439], ["N", 0.5, 0.3333, 0.439], ["N", 0.6667, 0.6667, 0.439], ["N", 0.8333, 1.0, 0.439], ["N", 0.6667, 0.1667, 0.439], ["N", 0.8333, 0.5, 0.439], ["N", 0.0, 0.8333, 0.439], ["N", 1.0, 0.3333, 0.439], ["Ga", 0.1667, 0.6667, 0.4004], ["Ga", 0.3333, 1.0, 0.4004], ["Ga", 0.1667, 0.1667, 0.4004], ["Ga", 0.3333, 0.5, 0.4004], ["Ga", 0.5, 0.8333, 0.4004], ["Ga", 0.5, 0.3333, 0.4004], ["Ga", 0.6667, 0.6667, 0.4004], ["Ga", 0.8333, 1.0, 0.4004], ["Ga", 0.6667, 0.1667, 0.4004], ["Ga", 0.8333, 0.5, 0.4004], ["Ga", 0.0, 0.8333, 0.4004], ["Ga", 1.0, 0.3333, 0.4004], ["N", 0.0, 0.5, 0.3877], ["N", 0.1667, 0.8333, 0.3877], ["N", 0.0, 0.0, 0.3877], ["N", 0.1667, 0.3333, 0.3877], ["N", 0.3333, 0.6667, 0.3877], ["N", 0.3333, 0.1667, 0.3877], ["N", 0.5, 0.5, 0.3877], ["N", 0.6667, 0.8333, 0.3877], ["N", 0.5, 0.0, 0.3877], ["N", 0.6667, 0.3333, 0.3877], ["N", 0.8333, 0.6667, 0.3877], ["N", 0.8333, 0.1667, 0.3877], ["Ga", 0.0, 0.5, 0.3491], ["Ga", 0.1667, 0.8333, 0.3491], ["Ga", 0.0, 0.0, 0.3491], ["Ga", 0.1667, 0.3333, 0.3491], ["Ga", 0.3333, 0.6667, 0.3491], ["Ga", 0.3333, 0.1667, 0.3491], ["Ga", 0.5, 0.5, 0.3491], ["Ga", 0.6667, 0.8333, 0.3491], ["Ga", 0.5, 0.0, 0.3491], ["Ga", 0.6667, 0.3333, 0.3491], ["Ga", 0.8333, 0.6667, 0.3491], ["Ga", 0.8333, 0.1667, 0.3491], ["N", 0.1667, 0.6667, 0.3364], ["N", 0.3333, 1.0, 0.3364], ["N", 0.1667, 0.1667, 0.3364], ["N", 0.3333, 0.5, 0.3364], ["N", 0.5, 0.8333, 0.3364], ["N", 0.5, 0.3333, 0.3364], ["N", 0.6667, 0.6667, 0.3364], ["N", 0.8333, 1.0, 0.3364], ["N", 0.6667, 0.1667, 0.3364], ["N", 0.8333, 0.5, 0.3364], ["N", 0.0, 0.8333, 0.3364], ["N", 1.0, 0.3333, 0.3364], ["H", 0.3333, 1.0, 0.3163], ["H", 0.1667, 0.1667, 0.3163], ["H", 0.3333, 0.5, 0.3163], ["H", 0.5, 0.8333, 0.3163], ["H", 0.6667, 0.6667, 0.3163], ["H", 0.6667, 0.1667, 0.3163], ["H", 0.8333, 0.5, 0.3163], ["H", 0.0, 0.8333, 0.3163], ["H", 1.0, 0.3333, 0.3163], ["Ga", 0.0033, 0.5035, 0.9987], ["Ga", 0.1648, 0.8317, 0.9988], ["Ga", 0.9963, 0.0042, 0.9981], ["Ga", 0.1669, 0.333, 0.0099], ["Ga", 0.3326, 0.6664, 1.0], ["Ga", 0.3316, 0.1667, 0.999], ["Ga", 0.4971, 0.4957, 0.9986], ["Ga", 0.6696, 0.8363, 0.0003], ["Ga", 0.4991, 0.0003, 0.0068], ["Ga", 0.6605, 0.3332, 0.9983], ["Ga", 0.8323, 0.6667, 0.0076], ["Ga", 0.8332, 0.17, 0.9966], ["N", 0.1668, 0.668, 0.0128], ["N", 0.3304, 0.9989, 0.0128], ["N", 0.165, 0.164, 0.0137], ["N", 0.3353, 0.5018, 0.0138], ["N", 0.4999, 0.8329, 0.0133], ["N", 0.4967, 0.332, 0.0128], ["N", 0.663, 0.664, 0.0131], ["N", 0.8332, 0.0061, 0.0123], ["N", 0.6674, 0.1693, 0.0121], ["N", 0.8329, 0.498, 0.0124], ["N", 0.9996, 0.837, 0.0124], ["N", 0.9982, 0.3345, 0.0127], ["Ga", 0.1666, 0.6669, 0.051], ["Ga", 0.3315, 0.9999, 0.0518], ["Ga", 0.1666, 0.1635, 0.0523], ["Ga", 0.3364, 0.5028, 0.0525], ["Ga", 0.5, 0.832, 0.0521], ["Ga", 0.4997, 0.3333, 0.0509], ["Ga", 0.6643, 0.6661, 0.052], ["Ga", 0.834, 0.0016, 0.0506], ["Ga", 0.6689, 0.1688, 0.0514], ["Ga", 0.8332, 0.4978, 0.0517], ["Ga", 0.002, 0.8359, 0.0517], ["Ga", 0.9968, 0.3332, 0.0519], ["N", 0.0, 0.5, 0.064], ["N", 0.1667, 0.8333, 0.064], ["N", 0.0, 0.0, 0.064], ["N", 0.1667, 0.3333, 0.064], ["N", 0.3333, 0.6667, 0.064], ["N", 0.3333, 0.1667, 0.064], ["N", 0.5, 0.5, 0.064], ["N", 0.6667, 0.8333, 0.064], ["N", 0.5, 0.0, 0.064], ["N", 0.6667, 0.3333, 0.064], ["N", 0.8333, 0.6667, 0.064], ["N", 0.8333, 0.1667, 0.064], ["Ga", 0.0, 0.5, 0.1026], ["Ga", 0.1667, 0.8333, 0.1026], ["Ga", 0.0, 0.0, 0.1026], ["Ga", 0.1667, 0.3333, 0.1026], ["Ga", 0.3333, 0.6667, 0.1026], ["Ga", 0.3333, 0.1667, 0.1026], ["Ga", 0.5, 0.5, 0.1026], ["Ga", 0.6667, 0.8333, 0.1026], ["Ga", 0.5, 0.0, 0.1026], ["Ga", 0.6667, 0.3333, 0.1026], ["Ga", 0.8333, 0.6667, 0.1026], ["Ga", 0.8333, 0.1667, 0.1026], ["N", 0.1667, 0.6667, 0.1153], ["N", 0.3333, 1.0, 0.1153], ["N", 0.1667, 0.1667, 0.1153], ["N", 0.3333, 0.5, 0.1153], ["N", 0.5, 0.8333, 0.1153], ["N", 0.5, 0.3333, 0.1153], ["N", 0.6667, 0.6667, 0.1153], ["N", 0.8333, 1.0, 0.1153], ["N", 0.6667, 0.1667, 0.1153], ["N", 0.8333, 0.5, 0.1153], ["N", 0.0, 0.8333, 0.1153], ["N", 1.0, 0.3333, 0.1153], ["Ga", 0.1667, 0.6667, 0.1539], ["Ga", 0.3333, 1.0, 0.1539], ["Ga", 0.1667, 0.1667, 0.1539], ["Ga", 0.3333, 0.5, 0.1539], ["Ga", 0.5, 0.8333, 0.1539], ["Ga", 0.5, 0.3333, 0.1539], ["Ga", 0.6667, 0.6667, 0.1539], ["Ga", 0.8333, 1.0, 0.1539], ["Ga", 0.6667, 0.1667, 0.1539], ["Ga", 0.8333, 0.5, 0.1539], ["Ga", 0.0, 0.8333, 0.1539], ["Ga", 1.0, 0.3333, 0.1539], ["N", 0.0, 0.5, 0.1666], ["N", 0.1667, 0.8333, 0.1666], ["N", 0.0, 0.0, 0.1666], ["N", 0.1667, 0.3333, 0.1666], ["N", 0.3333, 0.6667, 0.1666], ["N", 0.3333, 0.1667, 0.1666], ["N", 0.5, 0.5, 0.1666], ["N", 0.6667, 0.8333, 0.1666], ["N", 0.5, 0.0, 0.1666], ["N", 0.6667, 0.3333, 0.1666], ["N", 0.8333, 0.6667, 0.1666], ["N", 0.8333, 0.1667, 0.1666], ["Ga", 0.0, 0.5, 0.2052], ["Ga", 0.1667, 0.8333, 0.2052], ["Ga", 0.0, 0.0, 0.2052], ["Ga", 0.1667, 0.3333, 0.2052], ["Ga", 0.3333, 0.6667, 0.2052], ["Ga", 0.3333, 0.1667, 0.2052], ["Ga", 0.5, 0.5, 0.2052], ["Ga", 0.6667, 0.8333, 0.2052], ["Ga", 0.5, 0.0, 0.2052], ["Ga", 0.6667, 0.3333, 0.2052], ["Ga", 0.8333, 0.6667, 0.2052], ["Ga", 0.8333, 0.1667, 0.2052], ["N", 0.1667, 0.6667, 0.2179], ["N", 0.3333, 1.0, 0.2179], ["N", 0.1667, 0.1667, 0.2179], ["N", 0.3333, 0.5, 0.2179], ["N", 0.5, 0.8333, 0.2179], ["N", 0.5, 0.3333, 0.2179], ["N", 0.6667, 0.6667, 0.2179], ["N", 0.8333, 1.0, 0.2179], ["N", 0.6667, 0.1667, 0.2179], ["N", 0.8333, 0.5, 0.2179], ["N", 0.0, 0.8333, 0.2179], ["N", 1.0, 0.3333, 0.2179], ["H", 0.3333, 1.0, 0.238], ["H", 0.1667, 0.1667, 0.238], ["H", 0.3333, 0.5, 0.238], ["H", 0.5, 0.8333, 0.238], ["H", 0.6667, 0.6667, 0.238], ["H", 0.6667, 0.1667, 0.238], ["H", 0.8333, 0.5, 0.238], ["H", 0.0, 0.8333, 0.238], ["H", 1.0, 0.3333, 0.238], ["Mg", 0.9393, 0.6706, 0.7779], ["O", 0.9047, 0.9489, 0.8342], ["O", 0.1452, 0.1384, 0.6353], ["Ba", 0.5104, 0.144, 0.8831], ["O", 0.4796, 0.8647, 0.6846], ["O", 0.1181, 0.4218, 0.6488], ["O", 0.1191, 0.8514, 0.7706], ["O", 0.4899, 0.9778, 0.5914], ["O", 0.9808, 0.3657, 0.809], ["Mg", 0.8311, 0.0058, 0.7381], ["Mg", 0.1578, 0.9933, 0.9473], ["O", 0.6701, 0.5567, 0.7044], ["Mg", 0.9964, 0.9257, 0.7594], ["Mg", 0.8214, 0.7524, 0.8435], ["Mg", 0.0544, 0.5592, 0.6546], ["Mg", 0.1484, 0.4912, 0.8856], ["O", 0.5226, 0.3652, 0.7969], ["O", 0.658, 0.3383, 0.5909], ["O", 0.2175, 0.6644, 0.8103], ["Ba", 0.8321, 0.1581, 0.835], ["Ba", 0.1657, 0.2506, 0.6786], ["Mg", 0.2223, 0.7471, 0.7747], ["Mg", 0.8471, 0.8632, 0.6115], ["O", 0.8207, 0.7653, 0.7793], ["O", 0.2145, 0.1442, 0.7596], ["O", 0.6544, 0.3409, 0.963], ["Mg", 0.9916, 0.1544, 0.6137], ["O", 0.5744, 0.7184, 0.9134], ["O", 0.1609, 0.836, 0.5918], ["O", 0.0289, 0.5363, 0.8644], ["O", 0.6863, 0.3391, 0.8552], ["O", 0.34, 0.1625, 0.5938], ["O", 0.0033, 0.5085, 0.5923], ["Ba", 0.454, 0.7525, 0.8328], ["O", 0.4391, 0.442, 0.6353], ["Mg", 0.3127, 0.8024, 0.6037], ["O", 0.0491, 0.5584, 0.7675], ["Mg", 0.478, 0.3205, 0.9455], ["Mg", 0.4742, 0.1815, 0.711], ["Ba", 0.8941, 0.7508, 0.6801], ["Mg", 0.7646, 0.2007, 0.7343], ["O", 0.8634, 0.5482, 0.8102], ["O", 0.9972, 0.0108, 0.5899], ["O", 0.48, 0.4877, 0.9628], ["O", 0.6733, 0.8432, 0.5912], ["O", 0.7943, 0.5358, 0.7549], ["Mg", 0.5535, 0.2458, 0.773], ["Ba", 0.3949, 0.6277, 0.6637], ["O", 0.6412, 0.6121, 0.8286], ["Mg", 0.4575, 0.8855, 0.7228], ["Ba", 0.0917, 0.5192, 0.7207], ["O", 0.9487, 0.2129, 0.7273], ["Ba", 0.1616, 0.145, 0.8843], ["O", 0.9849, 0.8281, 0.6335], ["Mg", 0.025, 0.5434, 0.8271], ["O", 0.1714, 0.3354, 0.5933], ["O", 0.8127, 0.9999, 0.6346], ["Mg", 0.6452, 0.5842, 0.789], ["Mg", 0.4158, 0.7252, 0.8962], ["O", 0.4039, 0.2692, 0.6878], ["O", 0.0635, 0.3032, 0.9032], ["O", 0.5384, 0.5717, 0.7566], ["Mg", 0.5075, 0.6675, 0.9488], ["Mg", 0.9689, 0.6686, 0.6113], ["O", 0.2309, 0.7044, 0.6364], ["Mg", 0.8414, 0.4834, 0.8765], ["Ba", 0.5312, 0.5115, 0.8803], ["O", 0.9333, 0.0534, 0.7722], ["O", 0.0797, 0.9307, 0.9126], ["Mg", 0.2844, 0.0139, 0.7518], ["Ba", 0.714, 0.0724, 0.673], ["Mg", 0.7334, 0.6757, 0.7401], ["Ba", 0.62, 0.3788, 0.6566], ["Mg", 0.2905, 0.2853, 0.6157], ["O", 0.3339, 0.6475, 0.5902], ["O", 0.0071, 0.0205, 0.9628], ["O", 0.4557, 0.8887, 0.8755], ["O", 0.6309, 0.1595, 0.6341], ["O", 0.4273, 0.0412, 0.779], ["O", 0.2896, 0.0592, 0.857], ["Mg", 0.389, 0.3556, 0.7666], ["Mg", 0.1828, 0.6763, 0.9477], ["O", 0.356, 0.9897, 0.7188], ["O", 0.2252, 0.6512, 0.9124], ["O", 0.1588, 0.8279, 0.963], ["O", 0.7219, 0.2359, 0.7702], ["O", 0.3398, 0.7334, 0.7476], ["Mg", 0.8234, 0.3527, 0.6101], ["Mg", 0.4684, 0.4326, 0.7119], ["Mg", 0.6965, 0.4237, 0.726], ["O", 0.8421, 0.1885, 0.5929], ["O", 0.3338, 0.6545, 0.9644], ["O", 0.8144, 0.4533, 0.9141], ["Ba", 0.851, 0.6884, 0.9236], ["O", 0.2407, 0.4134, 0.7678], ["Mg", 0.1317, 0.985, 0.6114], ["O", 0.3199, 0.1598, 0.9636], ["Ba", 0.807, 0.9932, 0.9307], ["O", 0.4101, 0.2882, 0.9093], ["O", 0.8772, 0.8661, 0.7263], ["O", 0.841, 0.6668, 0.8752], ["Ba", 0.549, 0.5767, 0.597], ["O", 0.6608, 0.9572, 0.8055], ["O", 0.3407, 0.5627, 0.8715], ["Ba", 0.1702, 0.8044, 0.8784], ["Mg", 0.6807, 0.0156, 0.6089], ["Mg", 0.0864, 0.2233, 0.757], ["O", 0.8175, 0.6801, 0.5912], ["Mg", 0.5145, 0.1574, 0.6041], ["Ba", 0.2432, 0.0617, 0.811], ["Mg", 0.8149, 0.9187, 0.7989], ["O", 0.6492, 0.9951, 0.7386], ["Mg", 0.1655, 0.5004, 0.6106], ["O", 0.4993, 0.308, 0.7404], ["Ba", 0.2739, 0.8981, 0.6707], ["Mg", 0.6002, 0.0234, 0.7759], ["Mg", 0.1498, 0.4852, 0.7897], ["Mg", 0.8275, 0.3674, 0.9457], ["Ba", 0.1497, 0.3581, 0.9455], ["O", 0.6863, 0.2659, 0.7069], ["Mg", 0.8686, 0.4134, 0.7827], ["Mg", 0.6702, 0.441, 0.8261], ["O", 0.6685, 0.8241, 0.9653], ["Mg", 0.3784, 0.583, 0.7457], ["O", 0.8428, 0.2005, 0.9611], ["O", 0.8752, 0.5049, 0.638], ["O", 0.069, 0.6665, 0.6866], ["O", 0.3317, 0.4966, 0.7097], ["O", 0.0124, 0.5062, 0.9629]]}, "structure_after_r2scan": {"lattice_angstrom": [[9.567, 5.524, 0.0], [-9.567, 5.524, 0.0], [0.0, 0.0, 50.618]], "sites_fractional": [["Ga", 0.0011, 0.504, 0.5552], ["Ga", 0.1641, 0.8352, 0.5555], ["Ga", 0.9988, 0.0032, 0.5549], ["Ga", 0.1665, 0.3311, 0.556], ["Ga", 0.3338, 0.665, 0.5532], ["Ga", 0.3308, 0.1638, 0.5565], ["Ga", 0.4984, 0.4974, 0.5413], ["Ga", 0.6695, 0.8423, 0.555], ["Ga", 0.4977, 0.9949, 0.5542], ["Ga", 0.6693, 0.3358, 0.5553], ["Ga", 0.8334, 0.6702, 0.5554], ["Ga", 0.8365, 0.1728, 0.5563], ["N", 0.1677, 0.6701, 0.5417], ["N", 0.3329, 0.0008, 0.5421], ["N", 0.1694, 0.1681, 0.5421], ["N", 0.3299, 0.4967, 0.5402], ["N", 0.5005, 0.832, 0.5409], ["N", 0.4987, 0.3292, 0.5414], ["N", 0.6661, 0.6703, 0.541], ["N", 0.8344, 0.0059, 0.5416], ["N", 0.6658, 0.1661, 0.5423], ["N", 0.833, 0.503, 0.5419], ["N", 0.9991, 0.8357, 0.5418], ["N", 0.0032, 0.3369, 0.5423], ["Ga", 0.1658, 0.6674, 0.5035], ["Ga", 0.3329, 0.9994, 0.5037], ["Ga", 0.1671, 0.1668, 0.5038], ["Ga", 0.3279, 0.4993, 0.5016], ["Ga", 0.5005, 0.8337, 0.503], ["Ga", 0.4998, 0.3272, 0.5022], ["Ga", 0.672, 0.6724, 0.5021], ["Ga", 0.8342, 0.0019, 0.5036], ["Ga", 0.6672, 0.1659, 0.5039], ["Ga", 0.8338, 0.5007, 0.5037], ["Ga", 0.0008, 0.8343, 0.5036], ["Ga", 0.9998, 0.3335, 0.5039], ["N", 0.0, 0.5, 0.4904], ["N", 0.1667, 0.8333, 0.4904], ["N", 0.0, 0.0, 0.4904], ["N", 0.1667, 0.3333, 0.4904], ["N", 0.3333, 0.6667, 0.4904], ["N", 0.3333, 0.1667, 0.4904], ["N", 0.5, 0.5, 0.4904], ["N", 0.6667, 0.8333, 0.4904], ["N", 0.5, 0.0, 0.4904], ["N", 0.6667, 0.3333, 0.4904], ["N", 0.8333, 0.6667, 0.4904], ["N", 0.8333, 0.1667, 0.4904], ["Ga", 0.0, 0.5, 0.4517], ["Ga", 0.1667, 0.8333, 0.4517], ["Ga", 0.0, 0.0, 0.4517], ["Ga", 0.1667, 0.3333, 0.4517], ["Ga", 0.3333, 0.6667, 0.4517], ["Ga", 0.3333, 0.1667, 0.4517], ["Ga", 0.5, 0.5, 0.4517], ["Ga", 0.6667, 0.8333, 0.4517], ["Ga", 0.5, 0.0, 0.4517], ["Ga", 0.6667, 0.3333, 0.4517], ["Ga", 0.8333, 0.6667, 0.4517], ["Ga", 0.8333, 0.1667, 0.4517], ["N", 0.1667, 0.6667, 0.439], ["N", 0.3333, 1.0, 0.439], ["N", 0.1667, 0.1667, 0.439], ["N", 0.3333, 0.5, 0.439], ["N", 0.5, 0.8333, 0.439], ["N", 0.5, 0.3333, 0.439], ["N", 0.6667, 0.6667, 0.439], ["N", 0.8333, 1.0, 0.439], ["N", 0.6667, 0.1667, 0.439], ["N", 0.8333, 0.5, 0.439], ["N", 0.0, 0.8333, 0.439], ["N", 1.0, 0.3333, 0.439], ["Ga", 0.1667, 0.6667, 0.4004], ["Ga", 0.3333, 1.0, 0.4004], ["Ga", 0.1667, 0.1667, 0.4004], ["Ga", 0.3333, 0.5, 0.4004], ["Ga", 0.5, 0.8333, 0.4004], ["Ga", 0.5, 0.3333, 0.4004], ["Ga", 0.6667, 0.6667, 0.4004], ["Ga", 0.8333, 1.0, 0.4004], ["Ga", 0.6667, 0.1667, 0.4004], ["Ga", 0.8333, 0.5, 0.4004], ["Ga", 0.0, 0.8333, 0.4004], ["Ga", 1.0, 0.3333, 0.4004], ["N", 0.0, 0.5, 0.3877], ["N", 0.1667, 0.8333, 0.3877], ["N", 0.0, 0.0, 0.3877], ["N", 0.1667, 0.3333, 0.3877], ["N", 0.3333, 0.6667, 0.3877], ["N", 0.3333, 0.1667, 0.3877], ["N", 0.5, 0.5, 0.3877], ["N", 0.6667, 0.8333, 0.3877], ["N", 0.5, 0.0, 0.3877], ["N", 0.6667, 0.3333, 0.3877], ["N", 0.8333, 0.6667, 0.3877], ["N", 0.8333, 0.1667, 0.3877], ["Ga", 0.0, 0.5, 0.3491], ["Ga", 0.1667, 0.8333, 0.3491], ["Ga", 0.0, 0.0, 0.3491], ["Ga", 0.1667, 0.3333, 0.3491], ["Ga", 0.3333, 0.6667, 0.3491], ["Ga", 0.3333, 0.1667, 0.3491], ["Ga", 0.5, 0.5, 0.3491], ["Ga", 0.6667, 0.8333, 0.3491], ["Ga", 0.5, 0.0, 0.3491], ["Ga", 0.6667, 0.3333, 0.3491], ["Ga", 0.8333, 0.6667, 0.3491], ["Ga", 0.8333, 0.1667, 0.3491], ["N", 0.1667, 0.6667, 0.3364], ["N", 0.3333, 1.0, 0.3364], ["N", 0.1667, 0.1667, 0.3364], ["N", 0.3333, 0.5, 0.3364], ["N", 0.5, 0.8333, 0.3364], ["N", 0.5, 0.3333, 0.3364], ["N", 0.6667, 0.6667, 0.3364], ["N", 0.8333, 1.0, 0.3364], ["N", 0.6667, 0.1667, 0.3364], ["N", 0.8333, 0.5, 0.3364], ["N", 0.0, 0.8333, 0.3364], ["N", 1.0, 0.3333, 0.3364], ["H", 0.3333, 1.0, 0.3163], ["H", 0.1667, 0.1667, 0.3163], ["H", 0.3333, 0.5, 0.3163], ["H", 0.5, 0.8333, 0.3163], ["H", 0.6667, 0.6667, 0.3163], ["H", 0.6667, 0.1667, 0.3163], ["H", 0.8333, 0.5, 0.3163], ["H", 0.0, 0.8333, 0.3163], ["H", 1.0, 0.3333, 0.3163], ["Ga", 0.0018, 0.5013, 0.9984], ["Ga", 0.1658, 0.8299, 0.9982], ["Ga", 0.9974, 0.0036, 0.9981], ["Ga", 0.1673, 0.3326, 0.0087], ["Ga", 0.3332, 0.6658, 0.9994], ["Ga", 0.3316, 0.1647, 0.9984], ["Ga", 0.4966, 0.4929, 0.9979], ["Ga", 0.67, 0.8348, 0.9987], ["Ga", 0.4994, 0.9995, 0.0062], ["Ga", 0.6599, 0.3313, 0.9982], ["Ga", 0.8322, 0.6657, 0.0064], ["Ga", 0.8328, 0.1678, 0.9965], ["N", 0.1667, 0.666, 0.0127], ["N", 0.3306, 0.9974, 0.0127], ["N", 0.1663, 0.1642, 0.0135], ["N", 0.3358, 0.5011, 0.0135], ["N", 0.501, 0.8325, 0.0128], ["N", 0.4961, 0.3301, 0.0128], ["N", 0.6629, 0.6628, 0.0126], ["N", 0.8325, 0.0033, 0.0121], ["N", 0.6676, 0.1679, 0.0122], ["N", 0.8324, 0.4973, 0.0123], ["N", 0.0002, 0.8355, 0.0121], ["N", 0.9983, 0.333, 0.0127], ["Ga", 0.1666, 0.6667, 0.0507], ["Ga", 0.3316, 0.9998, 0.0515], ["Ga", 0.1668, 0.1641, 0.0519], ["Ga", 0.3361, 0.5023, 0.052], ["Ga", 0.5003, 0.832, 0.0515], ["Ga", 0.4994, 0.3331, 0.0507], ["Ga", 0.6644, 0.666, 0.0514], ["Ga", 0.8335, 0.0011, 0.0503], ["Ga", 0.6687, 0.1685, 0.0512], ["Ga", 0.8332, 0.498, 0.0513], ["Ga", 0.0018, 0.8354, 0.0512], ["Ga", 0.9972, 0.3331, 0.0515], ["N", 0.0, 0.5, 0.064], ["N", 0.1667, 0.8333, 0.064], ["N", 0.0, 0.0, 0.064], ["N", 0.1667, 0.3333, 0.064], ["N", 0.3333, 0.6667, 0.064], ["N", 0.3333, 0.1667, 0.064], ["N", 0.5, 0.5, 0.064], ["N", 0.6667, 0.8333, 0.064], ["N", 0.5, 0.0, 0.064], ["N", 0.6667, 0.3333, 0.064], ["N", 0.8333, 0.6667, 0.064], ["N", 0.8333, 0.1667, 0.064], ["Ga", 0.0, 0.5, 0.1026], ["Ga", 0.1667, 0.8333, 0.1026], ["Ga", 0.0, 0.0, 0.1026], ["Ga", 0.1667, 0.3333, 0.1026], ["Ga", 0.3333, 0.6667, 0.1026], ["Ga", 0.3333, 0.1667, 0.1026], ["Ga", 0.5, 0.5, 0.1026], ["Ga", 0.6667, 0.8333, 0.1026], ["Ga", 0.5, 0.0, 0.1026], ["Ga", 0.6667, 0.3333, 0.1026], ["Ga", 0.8333, 0.6667, 0.1026], ["Ga", 0.8333, 0.1667, 0.1026], ["N", 0.1667, 0.6667, 0.1153], ["N", 0.3333, 1.0, 0.1153], ["N", 0.1667, 0.1667, 0.1153], ["N", 0.3333, 0.5, 0.1153], ["N", 0.5, 0.8333, 0.1153], ["N", 0.5, 0.3333, 0.1153], ["N", 0.6667, 0.6667, 0.1153], ["N", 0.8333, 1.0, 0.1153], ["N", 0.6667, 0.1667, 0.1153], ["N", 0.8333, 0.5, 0.1153], ["N", 0.0, 0.8333, 0.1153], ["N", 1.0, 0.3333, 0.1153], ["Ga", 0.1667, 0.6667, 0.1539], ["Ga", 0.3333, 1.0, 0.1539], ["Ga", 0.1667, 0.1667, 0.1539], ["Ga", 0.3333, 0.5, 0.1539], ["Ga", 0.5, 0.8333, 0.1539], ["Ga", 0.5, 0.3333, 0.1539], ["Ga", 0.6667, 0.6667, 0.1539], ["Ga", 0.8333, 1.0, 0.1539], ["Ga", 0.6667, 0.1667, 0.1539], ["Ga", 0.8333, 0.5, 0.1539], ["Ga", 0.0, 0.8333, 0.1539], ["Ga", 1.0, 0.3333, 0.1539], ["N", 0.0, 0.5, 0.1666], ["N", 0.1667, 0.8333, 0.1666], ["N", 0.0, 0.0, 0.1666], ["N", 0.1667, 0.3333, 0.1666], ["N", 0.3333, 0.6667, 0.1666], ["N", 0.3333, 0.1667, 0.1666], ["N", 0.5, 0.5, 0.1666], ["N", 0.6667, 0.8333, 0.1666], ["N", 0.5, 0.0, 0.1666], ["N", 0.6667, 0.3333, 0.1666], ["N", 0.8333, 0.6667, 0.1666], ["N", 0.8333, 0.1667, 0.1666], ["Ga", 0.0, 0.5, 0.2052], ["Ga", 0.1667, 0.8333, 0.2052], ["Ga", 0.0, 0.0, 0.2052], ["Ga", 0.1667, 0.3333, 0.2052], ["Ga", 0.3333, 0.6667, 0.2052], ["Ga", 0.3333, 0.1667, 0.2052], ["Ga", 0.5, 0.5, 0.2052], ["Ga", 0.6667, 0.8333, 0.2052], ["Ga", 0.5, 0.0, 0.2052], ["Ga", 0.6667, 0.3333, 0.2052], ["Ga", 0.8333, 0.6667, 0.2052], ["Ga", 0.8333, 0.1667, 0.2052], ["N", 0.1667, 0.6667, 0.2179], ["N", 0.3333, 1.0, 0.2179], ["N", 0.1667, 0.1667, 0.2179], ["N", 0.3333, 0.5, 0.2179], ["N", 0.5, 0.8333, 0.2179], ["N", 0.5, 0.3333, 0.2179], ["N", 0.6667, 0.6667, 0.2179], ["N", 0.8333, 1.0, 0.2179], ["N", 0.6667, 0.1667, 0.2179], ["N", 0.8333, 0.5, 0.2179], ["N", 0.0, 0.8333, 0.2179], ["N", 1.0, 0.3333, 0.2179], ["H", 0.3333, 1.0, 0.238], ["H", 0.1667, 0.1667, 0.238], ["H", 0.3333, 0.5, 0.238], ["H", 0.5, 0.8333, 0.238], ["H", 0.6667, 0.6667, 0.238], ["H", 0.6667, 0.1667, 0.238], ["H", 0.8333, 0.5, 0.238], ["H", 0.0, 0.8333, 0.238], ["H", 1.0, 0.3333, 0.238], ["Mg", 0.9201, 0.645, 0.7765], ["O", 0.922, 0.8872, 0.8263], ["O", 0.1482, 0.1399, 0.6356], ["Ba", 0.4905, 0.1081, 0.8816], ["O", 0.4652, 0.8353, 0.6835], ["O", 0.0497, 0.3644, 0.6395], ["O", 0.0957, 0.8218, 0.7683], ["O", 0.4855, 0.972, 0.5909], ["O", 0.96, 0.3458, 0.8071], ["Mg", 0.8065, 0.9705, 0.7363], ["Mg", 0.1522, 0.9845, 0.9466], ["O", 0.6517, 0.5193, 0.704], ["Mg", 0.9759, 0.8963, 0.7564], ["Mg", 0.8179, 0.6893, 0.8357], ["Mg", 0.0337, 0.5264, 0.6524], ["Mg", 0.1233, 0.4549, 0.8849], ["O", 0.5001, 0.3277, 0.7955], ["O", 0.6576, 0.3294, 0.5911], ["O", 0.2041, 0.6394, 0.809], ["Ba", 0.7829, 0.1466, 0.8292], ["Ba", 0.1413, 0.1996, 0.6811], ["Mg", 0.2123, 0.7293, 0.7736], ["Mg", 0.8519, 0.8734, 0.6121], ["O", 0.7901, 0.7275, 0.7747], ["O", 0.1879, 0.1101, 0.7579], ["O", 0.6516, 0.3346, 0.963], ["Mg", 0.9947, 0.1751, 0.6175], ["O", 0.5561, 0.6842, 0.9115], ["O", 0.1618, 0.8353, 0.5921], ["O", 0.0119, 0.5054, 0.8632], ["O", 0.6742, 0.2993, 0.8518], ["O", 0.3396, 0.1606, 0.5935], ["O", 0.9995, 0.5115, 0.5912], ["Ba", 0.4344, 0.713, 0.8323], ["O", 0.4399, 0.4407, 0.6355], ["Mg", 0.309, 0.7933, 0.6039], ["O", 0.0307, 0.5365, 0.7666], ["Mg", 0.4762, 0.3105, 0.9446], ["Mg", 0.455, 0.1459, 0.7101], ["Ba", 0.8818, 0.7112, 0.6786], ["Mg", 0.741, 0.1662, 0.7358], ["O", 0.8507, 0.5405, 0.8116], ["O", 0.0013, 0.0184, 0.5904], ["O", 0.4766, 0.4801, 0.9623], ["O", 0.6751, 0.8486, 0.5912], ["O", 0.7702, 0.4922, 0.7562], ["Mg", 0.5234, 0.1965, 0.7738], ["Ba", 0.3712, 0.5949, 0.6654], ["O", 0.6169, 0.5736, 0.8258], ["Mg", 0.4355, 0.8521, 0.7218], ["Ba", 0.0681, 0.484, 0.7208], ["O", 0.924, 0.1801, 0.7262], ["Ba", 0.1646, 0.1379, 0.884], ["O", 0.9868, 0.8286, 0.6341], ["Mg", 0.0125, 0.5229, 0.8259], ["O", 0.1833, 0.3412, 0.5921], ["O", 0.8156, 0.0037, 0.6349], ["Mg", 0.6185, 0.5439, 0.786], ["Mg", 0.3907, 0.6857, 0.8957], ["O", 0.385, 0.236, 0.6873], ["O", 0.0374, 0.2689, 0.9044], ["O", 0.5114, 0.5251, 0.7528], ["Mg", 0.5071, 0.6622, 0.948], ["Mg", 0.9648, 0.6684, 0.6113], ["O", 0.2171, 0.6694, 0.6346], ["Mg", 0.8234, 0.449, 0.875], ["Ba", 0.5205, 0.4876, 0.8777], ["O", 0.9073, 0.0176, 0.7704], ["O", 0.0594, 0.9169, 0.9127], ["Mg", 0.2634, 0.9845, 0.7505], ["Ba", 0.7037, 0.0548, 0.6738], ["Mg", 0.7126, 0.6448, 0.7379], ["Ba", 0.6033, 0.3562, 0.657], ["Mg", 0.2916, 0.2847, 0.6156], ["O", 0.3336, 0.6452, 0.5888], ["O", 0.0121, 0.0243, 0.9631], ["O", 0.4185, 0.8466, 0.8754], ["O", 0.6144, 0.1387, 0.6349], ["O", 0.3984, 0.9894, 0.7772], ["O", 0.2692, 0.0268, 0.8571], ["Mg", 0.361, 0.3121, 0.7658], ["Mg", 0.1772, 0.667, 0.9474], ["O", 0.3303, 0.9539, 0.7172], ["O", 0.2026, 0.6056, 0.9136], ["O", 0.1623, 0.8244, 0.9626], ["O", 0.6993, 0.1958, 0.7729], ["O", 0.3193, 0.6972, 0.746], ["Mg", 0.8294, 0.3537, 0.6103], ["Mg", 0.4476, 0.3985, 0.7124], ["Mg", 0.6711, 0.3858, 0.727], ["O", 0.8385, 0.1884, 0.5925], ["O", 0.3349, 0.6548, 0.964], ["O", 0.7949, 0.4286, 0.9128], ["Ba", 0.8235, 0.6683, 0.9193], ["O", 0.2156, 0.3794, 0.7667], ["Mg", 0.1328, 0.9877, 0.6118], ["O", 0.3192, 0.1512, 0.9632], ["Ba", 0.8295, 0.0054, 0.9297], ["O", 0.4035, 0.2668, 0.9086], ["O", 0.8586, 0.8365, 0.7229], ["O", 0.8209, 0.6288, 0.872], ["Ba", 0.5491, 0.5859, 0.5985], ["O", 0.6399, 0.9139, 0.8049], ["O", 0.3148, 0.5186, 0.8715], ["Ba", 0.1479, 0.7767, 0.8779], ["Mg", 0.6807, 0.0183, 0.6097], ["Mg", 0.0604, 0.1901, 0.7563], ["O", 0.8183, 0.685, 0.5908], ["Mg", 0.5106, 0.15, 0.6044], ["Ba", 0.1778, 0.0065, 0.8113], ["Mg", 0.7968, 0.8796, 0.7974], ["O", 0.6257, 0.9607, 0.7378], ["Mg", 0.1588, 0.4955, 0.6083], ["O", 0.4741, 0.2617, 0.7406], ["Ba", 0.2601, 0.8693, 0.6694], ["Mg", 0.5719, 0.9739, 0.7752], ["Mg", 0.1309, 0.4618, 0.7879], ["Mg", 0.8222, 0.358, 0.9451], ["Ba", 0.1538, 0.3625, 0.9439], ["O", 0.6668, 0.232, 0.7074], ["Mg", 0.846, 0.3896, 0.7806], ["Mg", 0.6439, 0.4038, 0.8244], ["O", 0.67, 0.8212, 0.9637], ["Mg", 0.3531, 0.544, 0.7443], ["O", 0.8416, 0.1958, 0.9612], ["O", 0.8614, 0.5043, 0.6375], ["O", 0.062, 0.6323, 0.6849], ["O", 0.3024, 0.4526, 0.7085], ["O", 0.0067, 0.5007, 0.9627]]}, "definitions": "The barrier for holes is the channel's valence edge less the insulator's, and that for electrons is the insulator's conduction edge less the channel's. By our own rule, the glass's valence edge passes over one filled level for every 20 anions, which in oxides usually puts it 0.2 to 0.7 eV under the highest, and with nitrogen can put it further. Its conduction edge passes over up to as many empty levels that are spread over fewer than ten atoms.", "run_times": ["r²SCAN and HSE06 on the channel's crystal (4 atoms): 11 s on 16 vCPUs (Intel Xeon).", "melt, quench and vibrations of the glass with PET-MAD, 6 runs (114 atoms): 1,290 to 1,494 s each on 4 vCPUs (Intel Xeon).", "r²SCAN relaxation of the glass in the DFT code, 6 runs (114 atoms): 246 to 1,101 s each on 16 vCPUs (Intel Xeon).", "levels of the glass in the DFT code, once with HSE06 and twice with dielectric-dependent PBE0, 6 runs (114 atoms): 448 to 761 s each on 16 vCPUs (Intel Xeon).", "melt and quench of the insulator on the channel with PET-MAD, 10 runs (297 atoms): 540 to 1,644 s each on 16 vCPUs (AMD EPYC, Intel Xeon).", "r²SCAN relaxation of the stack in the DFT code, 10 runs (387 atoms): 394 to 1,120 s each on 16 vCPUs (Intel Xeon)."]}